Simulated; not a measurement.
{"material": "amorphous SiO₂/largely crystalline HfO₂ with an oxide layer of Po, at 3.6×10¹⁴ cations/cm²", "family": "thinner and thicker dipole layers between amorphous silica and largely crystalline hafnia", "design": {"dopant": "Po", "codopant": null, "share": 50, "cations": 4}, "added_cations_1e14_per_cm2": {"Po": 3.63}, "method": "Learned potentials made this structure. NEP89 quenched the two films, and PET-MAD relaxed them, and then, with every mass set to 25 u, melted the middle of the stack at 5000 K, held it at 3200 K for 4.5 ps, cooled it to 1400 K in 9 ps and then to 100 K, and relaxed it. r²SCAN at 500 eV (PAW, Γ point, dipole correction) then relaxed it for up to 12 steps, towards 0.12 eV/Å. Atoms tagged 0 stayed where the potentials put them, and those tagged 2 moved as one body. The undoped stacks' and crystalline oxides' values were calculated beforehand in the DFT code, with the same PAW files. A threshold shift is the vacuum step of a blank, which is the same stack with a layer of HfO₂, less this stack's. The blank's layer has as many cations as this one. What HSE06 adds to the blank is taken from a blank with eight. No cell was tested for whether bonds still join the silica to the hafnia.", "check_against_measurements": "At this dose the method failed its check. With La, Al and Y, mean shifts from the blank were 0.165 V off, where predicting no shift gives 0.166, though the three came out in the measured order. From the stack with no layer, which wasn't the check's zero, they were 0.05 V off. The measured values were interpolated or scaled from other doses, and the other elements and quantities are unchecked at this one. No measured shift was compared for Po.", "limits": "There is no silicon channel, gate metal or fixed charge, and the layer was put at the interface by hand. The potentials have no explicit long-range electrostatics. PET-MAD's energies favour large dipoles more than r²SCAN's do, so it probably exaggerates differences between layers. The slab's free faces can set its gap. The melt's height is fixed by an assumed volume for each oxide, which the added thickness mostly repeats.", "note": "This is one small glass. Its step scatters from glass to glass by 0.6 to 1.2 V, depending on the layer, so only the mean of many is a prediction. A state's shares are as the DFT code divides it among the atoms, and another division would give other shares.", "zero_of_the_shifts": "The blank only adds HfO₂ to HfO₂, which should shift nothing, yet its vacuum step lies 0.21 ± 0.05 V from that of the stack with no layer, for an unknown cause. So the zero of these shifts is unsure by about that much, and those from the blank were mostly more negative than the measured ones.", "threshold_shift_of_all_cells_V": {"mean": -0.795, "standard_error": 0.072, "cells": 125, "mean_from_the_stack_with_no_layer": -0.567}, "r2SCAN": {"vacuum_step_hafnia_less_silica_eV": -0.362, "slab_gap_eV": 3.083, "highest_filled_state_shares": {"O": 0.95, "Si": 0.0, "Hf": 0.05, "Po": 0.0}, "lowest_empty_state_shares": {"O": 0.48, "Si": 0.01, "Hf": 0.06, "Po": 0.45}, "threshold_shift_V": -0.721, "largest_force_left_eV_per_angstrom": 0.111, "dopants": {"Po": {"effective_coordination_number": 3.55, "oxygen_bond_angstrom": 2.06, "share_of_its_oxygens_on_Si": 0.27, "share_of_its_oxygens_on_Hf": 0.8}}, "Si_O_Si_bridges": 44, "oxygens_on_one_Si": 8, "O_O_bonds": 0}, "structure_from_the_learned_potentials": {"cell_angstrom": [10.5, 10.5, 28.0], "elements": "O O Si Si Si Si O Si O O O Si O O O O O O O O Si Si Si Si O O O O O O O Si O O O O O O Si O Si O O O Si Si Si Si O O Si Si Si O O O Si O O O O O O Si Si Si O O O O O O Hf O O O Hf O Hf O O Hf Hf O Hf O O O O Hf O Hf Hf O O O O O O O O O O O O O O O O Hf O O Hf Hf O Hf O O O O Hf Hf Hf O Hf Hf Hf Hf O O O O O O Hf O O O O Hf Hf O O Hf O O O O Po O Po O Po O Po O", "tags": "010000111110011101010010010000100010011011011011111011111011000100110000112111222221222122211122112221212111111212222112121212211211222112112121111111111111", "positions_angstrom": [[1.488, 1.186, 6.872], [3.285, 3.446, 10.977], [5.208, 3.607, 6.217], [2.001, 6.512, 8.437], [0.108, 1.765, 7.567], [2.524, 10.424, 6.647], [0.367, 3.571, 11.036], [8.474, 1.908, 12.703], [3.974, 1.778, 12.854], [3.946, 1.298, 10.096], [7.981, 3.384, 12.264], [10.142, 4.735, 7.867], [2.964, 9.984, 8.165], [3.665, 7.315, 14.358], [6.693, 7.857, 9.908], [7.208, 0.984, 12.359], [0.076, 7.246, 5.073], [9.431, 7.587, 15.444], [6.92, 10.474, 6.085], [1.49, 8.7, 14.871], [5.449, 0.636, 6.419], [6.545, 5.991, 6.358], [4.147, 4.723, 11.287], [3.738, 6.014, 6.081], [5.057, 3.62, 7.833], [6.627, 3.828, 9.896], [7.717, 6.801, 5.602], [5.443, 2.107, 5.74], [2.614, 6.814, 5.249], [1.752, 9.341, 5.715], [2.268, 7.117, 9.926], [5.653, 4.68, 8.896], [9.348, 0.839, 7.058], [1.266, 7.563, 7.441], [9.202, 7.38, 9.593], [9.539, 5.99, 7.046], [3.376, 6.123, 7.666], [4.538, 7.394, 11.403], [9.214, 5.937, 10.356], [9.103, 8.836, 6.188], [5.539, 8.469, 10.831], [0.183, 1.684, 9.195], [10.342, 3.314, 7.086], [9.7, 1.4, 11.765], [6.994, 4.333, 11.397], [9.23, 7.217, 6.002], [3.254, 1.9, 11.438], [7.603, 9.932, 12.202], [4.55, 5.349, 9.852], [9.222, 4.748, 9.225], [0.382, 1.988, 10.791], [4.172, 0.146, 9.044], [2.938, 7.212, 11.396], [7.828, 5.714, 11.219], [10.379, 6.061, 11.502], [2.302, 8.322, 12.374], [2.859, 8.634, 13.911], [7.96, 9.428, 8.282], [1.737, 1.304, 11.348], [8.416, 9.596, 10.837], [6.523, 4.466, 5.791], [3.907, 4.44, 5.654], [3.986, 0.092, 5.899], [8.11, 8.575, 9.62], [1.427, 7.761, 5.825], [8.323, 10.082, 6.856], [5.541, 4.528, 12.128], [3.072, 5.695, 12.097], [5.176, 6.732, 5.891], [1.083, 5.178, 8.477], [6.45, 5.825, 8.009], [5.37, 0.556, 8.038], [7.153, 6.29, 18.758], [3.678, 9.956, 14.156], [7.391, 4.198, 21.105], [0.53, 5.074, 16.79], [3.913, 1.186, 18.594], [6.449, 7.861, 15.092], [7.392, 7.979, 22.484], [0.396, 6.732, 20.902], [3.891, 4.203, 21.114], [5.642, 5.314, 21.388], [3.89, 7.982, 22.49], [6.421, 5.794, 16.88], [5.642, 0.07, 21.396], [0.392, 4.202, 21.114], [9.141, 1.433, 22.876], [5.604, 5.444, 19.374], [2.14, 1.438, 22.884], [3.891, 2.734, 22.508], [5.642, 1.435, 22.874], [0.744, 6.889, 15.945], [7.368, 10.03, 18.648], [1.9, 3.707, 13.32], [2.142, 9.13, 22.921], [2.141, 3.882, 22.927], [5.013, 5.218, 14.783], [8.022, 5.289, 14.182], [9.138, 3.878, 22.926], [0.394, 9.456, 21.104], [3.884, 1.484, 20.921], [6.548, 2.501, 15.427], [2.14, 6.687, 22.867], [3.84, 0.809, 16.689], [7.39, 1.48, 20.919], [2.906, 5.904, 16.293], [10.249, 0.597, 16.595], [3.905, 3.102, 18.362], [1.15, 6.017, 14.135], [3.475, 1.38, 14.804], [7.145, 8.178, 18.33], [3.879, 6.732, 20.904], [0.251, 1.047, 18.629], [0.393, 7.98, 22.489], [5.644, 9.126, 22.916], [2.142, 0.076, 21.402], [7.392, 9.453, 21.098], [1.192, 7.9, 17.576], [6.218, 9.106, 12.156], [3.89, 9.457, 21.104], [6.766, 4.45, 15.411], [0.391, 2.733, 22.508], [8.245, 1.835, 16.229], [9.143, 6.683, 22.856], [2.552, 4.193, 17.486], [9.141, 5.314, 21.388], [2.141, 5.32, 21.393], [4.911, 6.959, 15.998], [5.577, 0.21, 19.241], [5.644, 3.88, 22.927], [8.479, 9.53, 13.493], [3.082, 3.39, 15.619], [5.64, 6.686, 22.854], [0.393, 1.485, 20.921], [7.391, 2.731, 22.504], [7.372, 0.234, 16.868], [9.267, 10.346, 19.285], [9.14, 9.123, 22.914], [8.951, 5.374, 19.169], [9.802, 4.07, 17.977], [9.143, 0.07, 21.397], [1.052, 2.931, 18.224], [7.39, 6.726, 20.9], [3.005, 5.056, 14.375], [2.12, 0.323, 19.137], [4.23, 7.84, 17.665], [9.061, 2.198, 18.202], [2.347, 5.603, 19.054], [2.677, 7.646, 18.954], [1.539, 1.198, 14.553], [0.107, 4.489, 12.911], [8.475, 3.914, 16.513], [8.03, 7.383, 13.973], [4.648, 9.42, 9.944], [0.088, 10.381, 14.702], [9.031, 1.804, 14.25]]}, "structure_after_r2SCAN": {"cell_angstrom": [10.5, 10.5, 28.0], "elements": "O O Si Si Si Si O Si O O O Si O O O O O O O O Si Si Si Si O O O O O O O Si O O O O O O Si O Si O O O Si Si Si Si O O Si Si Si O O O Si O O O O O O Si Si Si O O O O O O Hf O O O Hf O Hf O O Hf Hf O Hf O O O O Hf O Hf Hf O O O O O O O O O O O O O O O O Hf O O Hf Hf O Hf O O O O Hf Hf Hf O Hf Hf Hf Hf O O O O O O Hf O O O O Hf Hf O O Hf O O O O Po O Po O Po O Po O", "tags": "010000111110011101010010010000100010011011011011111011111011000100110000112111222221222122211122112221212111111212222112121212211211222112112121111111111111", "positions_angstrom": [[1.488, 1.186, 6.872], [3.217, 3.409, 11.019], [5.208, 3.607, 6.217], [2.001, 6.512, 8.437], [0.108, 1.765, 7.567], [2.524, 10.424, 6.647], [0.183, 3.505, 11.003], [8.318, 1.794, 12.651], [3.832, 1.703, 12.889], [3.874, 1.292, 10.089], [7.849, 3.273, 12.226], [10.142, 4.735, 7.867], [2.964, 9.984, 8.165], [3.296, 7.217, 14.495], [6.602, 7.81, 9.878], [7.099, 0.834, 12.256], [0.076, 7.246, 5.073], [8.993, 7.31, 15.518], [6.92, 10.474, 6.085], [1.091, 8.574, 14.88], [5.449, 0.636, 6.419], [6.545, 5.991, 6.358], [4.075, 4.696, 11.289], [3.738, 6.014, 6.081], [5.057, 3.62, 7.833], [6.616, 3.821, 9.889], [7.717, 6.801, 5.602], [5.443, 2.107, 5.74], [2.614, 6.814, 5.249], [1.752, 9.341, 5.715], [2.212, 7.115, 9.921], [5.653, 4.68, 8.896], [9.348, 0.839, 7.058], [1.266, 7.563, 7.441], [9.117, 7.331, 9.536], [9.539, 5.99, 7.046], [3.376, 6.123, 7.666], [4.393, 7.391, 11.414], [9.17, 5.906, 10.315], [9.103, 8.836, 6.188], [5.451, 8.404, 10.829], [0.136, 1.628, 9.189], [10.342, 3.314, 7.086], [9.616, 1.319, 11.789], [6.931, 4.311, 11.401], [9.23, 7.217, 6.002], [3.167, 1.853, 11.45], [7.538, 9.785, 12.215], [4.517, 5.31, 9.855], [9.183, 4.724, 9.189], [0.285, 1.928, 10.789], [4.172, 0.146, 9.044], [2.799, 7.154, 11.425], [7.823, 5.662, 11.246], [10.364, 6.019, 11.423], [2.059, 8.181, 12.406], [2.495, 8.507, 13.975], [7.96, 9.428, 8.282], [1.646, 1.267, 11.347], [8.368, 9.467, 10.862], [6.523, 4.466, 5.791], [3.907, 4.44, 5.654], [3.986, 0.092, 5.899], [8.032, 8.524, 9.594], [1.427, 7.761, 5.825], [8.323, 10.082, 6.856], [5.479, 4.512, 12.117], [2.963, 5.635, 12.087], [5.176, 6.732, 5.891], [1.083, 5.178, 8.477], [6.45, 5.825, 8.009], [5.37, 0.556, 8.038], [6.574, 5.965, 18.779], [3.279, 9.863, 14.13], [6.755, 3.84, 21.066], [0.047, 4.851, 16.703], [3.32, 0.875, 18.612], [6.026, 7.774, 15.277], [6.756, 7.621, 22.445], [-0.239, 6.374, 20.863], [3.256, 3.846, 21.075], [5.006, 4.957, 21.349], [3.254, 7.624, 22.45], [5.953, 5.47, 16.852], [5.006, -0.288, 21.357], [-0.244, 3.845, 21.075], [8.506, 1.075, 22.838], [4.984, 5.14, 19.32], [1.505, 1.08, 22.845], [3.256, 2.376, 22.469], [5.006, 1.077, 22.835], [0.333, 6.701, 15.952], [6.751, 9.711, 18.588], [1.622, 3.618, 13.266], [1.506, 8.772, 22.882], [1.506, 3.524, 22.888], [4.65, 5.132, 14.7], [7.541, 5.194, 14.127], [8.502, 3.52, 22.887], [-0.241, 9.099, 21.065], [3.248, 1.127, 20.882], [6.034, 2.25, 15.321], [1.504, 6.33, 22.828], [3.486, 0.563, 16.697], [6.754, 1.122, 20.88], [2.477, 5.686, 16.331], [9.738, 0.308, 16.518], [3.308, 2.791, 18.398], [0.842, 5.929, 14.104], [3.292, 1.265, 14.856], [6.551, 7.849, 18.258], [3.244, 6.375, 20.864], [-0.35, 0.77, 18.615], [-0.242, 7.622, 22.45], [5.008, 8.768, 22.877], [1.506, -0.282, 21.363], [6.756, 9.095, 21.059], [0.715, 7.7, 17.581], [6.164, 8.939, 12.182], [3.254, 9.099, 21.065], [6.325, 4.215, 15.32], [-0.244, 2.375, 22.47], [7.742, 1.54, 16.152], [8.507, 6.325, 22.817], [2.042, 3.918, 17.474], [8.506, 4.956, 21.349], [1.505, 4.962, 21.354], [4.503, 6.776, 16.125], [4.96, -0.148, 19.215], [5.009, 3.522, 22.888], [8.348, 9.374, 13.534], [2.796, 3.241, 15.618], [5.004, 6.328, 22.816], [-0.242, 1.127, 20.882], [6.756, 2.373, 22.466], [6.827, -0.02, 16.832], [8.645, 10.069, 19.226], [8.504, 8.765, 22.875], [8.353, 4.999, 19.113], [9.286, 3.82, 17.857], [8.507, -0.288, 21.358], [0.494, 2.656, 18.139], [6.754, 6.369, 20.861], [2.676, 4.918, 14.409], [1.505, 0.004, 19.073], [3.712, 7.578, 17.777], [8.508, 1.95, 18.094], [1.735, 5.288, 19.024], [2.124, 7.325, 18.996], [1.306, 1.219, 14.73], [-0.107, 4.472, 12.826], [8.03, 3.625, 16.339], [7.547, 7.27, 14.116], [4.653, 9.448, 9.974], [-0.115, 10.373, 14.644], [8.716, 1.665, 14.229]]}, "run_times": ["melt and quench of 2 cells with the learned potential PET-MAD, 64 runs (156 atoms): 1,996 to 5,693 s each on 4 vCPUs (AMD EPYC, Intel Xeon).", "r²SCAN relaxation, 128 runs (156 atoms): 351 to 2,498 s each on 16 vCPUs (AMD EPYC, Intel Xeon).", "HSE06 single point, 4 runs (156 atoms): 860 to 1,402 s each on 16 vCPUs (AMD EPYC, Intel Xeon)."]}